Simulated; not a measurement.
{"formula": "Bi3Al5O12", "space_group": "Ia-3d", "property": "point defect", "of": {"defect": "Pb on Bi's site"}, "method": {"name": "DD-RSH-CAM supercell at one k-point, with the atoms held where r²SCAN left them after a search in PBEsol, and corrected for its size", "program": "VASP 6.6.1, with our DFT code for the band gap and the permittivities, and pydefect 0.10.1 for the correction", "known_error": "Four deep acceptors' levels were 0.4 to 1.2 eV deeper than measured."}, "notes": ["Charges from +1 to −1 were calculated, in a supercell of 80 atoms whose images lie 10.6 Å apart. There, at one mean-value k-point, away from Γ, VASP relaxed nine defect structures with PBEsol, and then, with r²SCAN, the best at each charge that the defect held. A relaxation stops, often at its first step in the second functional, once it is predicted to gain under 4 meV more in the first or 8 meV in the second, and that gain is counted. One that runs out of steps may have up to 50 meV left. The size correction (after Kumagai and Oba) uses a static permittivity of 35.", "VASP then ran DD-RSH-CAM on four of the defect's structures and on the perfect cell, with the atoms held. Those are the states that were stable in r²SCAN or might become so, and the hybrid hasn't tested any other charge. The valence-band top is the perfect cell's highest level, moved by r²SCAN's step from its k-point to the true top, and the gap of 5.2 eV is DD-RSH-CAM's by our DFT code. These values leave out spin–orbit coupling, which narrows the ground state's gap by 0.53 eV. DD-RSH-CAM's share of exact exchange falls from 100% at short range to 22% at long range, which is the inverse of the crystal's electronic permittivity, and is half way between at 0.4 Å.", "Spin–orbit coupling is left out, and could move a level in the 6p shell of Pb by half an eV or more, though hardly one in its 6s shell.", "Only the nearest neighbours are listed, so longer bonds may be left out.", "In our tests on nine oxides of Zn, Cd or main-group metals, DD-RSH-CAM's gap was always wider than the measured one, by 0.7 eV on average. So this gap may be too wide, and levels may lie nearer one edge or both than is given.", "The remaining notes are on the crystal's structure and ground state.", "With spin–orbit coupling a gap in r²SCAN is usually too narrow, so it needn't be nearer the real one than the gap without."], "caution": "Some of these results are doubtful; see the notes after them.", "structure": {"cell": {"a": 12.269}, "sites": [["Bi", "24c", 0.125, 0, 0.25], ["Al", "16a", 0, 0, 0], ["Al", "24d", 0.375, 0, 0.25], ["O", "96h", 0.0343, 0.0464, 0.6468]], "relaxed_in": "r²SCAN", "starting_structure": "a calculated one from the Alexandria database"}, "values": {"host_band_gap_eV": 5.19, "stable_charges": [1, -1], "further_charges_may_be_stable": true, "transition_levels": [{"charges": "+1/-1", "above_valence_band_eV": 1.62, "below_conduction_band_eV": 3.57}]}, "ground_state": {"method": "r²SCAN", "program": "our DFT code", "energy_above_hull_meV_per_atom": 59, "magnetic_order": "none"}, "notes_on_the_results": {"notes": ["As the Fermi level rises through the gap, the defect's charge goes from +1 to −1. (+1/−1) lies 1.62 eV above the valence-band top and 3.57 eV below the conduction-band bottom. It takes more than one electron at once, but there the charge 0 lies 0.03 eV higher, so near that a negative U isn't shown.", "Counting from the valence-band top, the study from r²SCAN's energies, in HSE06's gap of 4.4 eV, has (+1/0) unsettled at 0.98 eV; (0/−1) at 1.29 eV. That puts (0/−1) 3.07 eV below HSE06's conduction-band bottom. That study's energy at a charge of 0 isn't plain r²SCAN's, whose self-interaction tends to spread a carrier. The trapped hole's energy is taken from its orbital, as calculated in the same structure without that carrier.", "At a charge of −1, it has 8 O at 2.49 to 2.63 Å, where Bi had 8 O at 2.40 to 2.55 Å. At a charge of +1, it has 8 O at 2.26 to 2.50 Å, where Bi had 8 O at 2.40 to 2.55 Å.", "With self-interaction taken out, the study in r²SCAN traps a hole 1.29 eV from the valence-band top, at a charge of 0. Methods can differ by half an eV or more on such a carrier, even on one structure.", "The remaining notes are on the crystal's structure and ground state.", "The ground state's band edges weren't searched for again with spin–orbit coupling, so its gap with that may be too wide.", "Without spin–orbit coupling, a wide gap in r²SCAN of an oxide of Bi is typically within about 10% of the measured edge of absorption."]}, "run_times": {"this_property": ["Our DFT code, r²SCAN DFPT permittivity and Born charges with their ground state (80 atoms, 3×3×3 k-mesh, further k-points of its own for the field's response): 60 s on 16 vCPUs (AMD EPYC).", "Our DFT code, RPA@r²SCAN dielectric matrix at one q-point with its ground state (80 atoms, 1 k-point, 3,852 empty bands, 100 eV screening cutoff): 4.5 min on 16 vCPUs (AMD EPYC).", "Our DFT code, DD-RSH-CAM single point (80 atoms, 2×2×2 k-mesh): 2.7 min on 32 vCPUs (Intel Xeon).", "Our DFT code, r²SCAN single point (80 atoms, 3×3×3 k-mesh): 10 s on 16 vCPUs (AMD EPYC).", "Our DFT code, HSE06 single point (80 atoms, 2×2×2 k-mesh): 2.2 min on 32 vCPUs (AMD EPYC).", "Our DFT code, r²SCAN single point with band energies (80 atoms, 3×3×3 k-mesh, bands at 4 k-points): 12 s on 16 vCPUs (AMD EPYC).", "Our DFT code, r²SCAN DFPT Γ-point phonons, permittivity and Born charges with their ground state (80 atoms, 3×3×3 k-mesh, further k-points of its own for the field's response): 4.6 min on 16 vCPUs (AMD EPYC).", "pydefect, finite-size charge corrections, 17 runs: 2 to 3 s each on 4 vCPUs, summing to 40 s.", "Its runs, timed or not, include those on the perfect crystal, and the semilocal search for the defect's structures."]}}